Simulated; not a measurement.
{"material": "amorphous SiO₂/largely crystalline HfO₂ with an oxide layer of Sn, at 3.6×10¹⁴ cations/cm²", "family": "thinner and thicker dipole layers between amorphous silica and largely crystalline hafnia", "design": {"dopant": "Sn", "codopant": null, "share": 50, "cations": 4}, "added_cations_1e14_per_cm2": {"Sn": 3.63}, "method": "Learned potentials made this structure. NEP89 quenched the two films, and PET-MAD relaxed them, and then, with every mass set to 25 u, melted the middle of the stack at 5000 K, held it at 3200 K for 4.5 ps, cooled it to 1400 K in 9 ps and then to 100 K, and relaxed it. r²SCAN at 500 eV (PAW, Γ point, dipole correction) then relaxed it for up to 12 steps, towards 0.12 eV/Å. Atoms tagged 0 stayed where the potentials put them, and those tagged 2 moved as one body. The undoped stacks' and crystalline oxides' values were calculated beforehand in the DFT code, with the same PAW files. A threshold shift is the vacuum step of a blank, which is the same stack with a layer of HfO₂, less this stack's. The blank's layer has as many cations as this one. What HSE06 adds to the blank is taken from a blank with eight. No cell was tested for whether bonds still join the silica to the hafnia.", "check_against_measurements": "At this dose the method failed its check. With La, Al and Y, mean shifts from the blank were 0.165 V off, where predicting no shift gives 0.166, though the three came out in the measured order. From the stack with no layer, which wasn't the check's zero, they were 0.05 V off. The measured values were interpolated or scaled from other doses, and the other elements and quantities are unchecked at this one. No measured shift was compared for Sn.", "limits": "There is no silicon channel, gate metal or fixed charge, and the layer was put at the interface by hand. The potentials have no explicit long-range electrostatics. PET-MAD's energies favour large dipoles more than r²SCAN's do, so it probably exaggerates differences between layers. The slab's free faces can set its gap. The melt's height is fixed by an assumed volume for each oxide, which the added thickness mostly repeats.", "note": "This is one small glass. Its step scatters from glass to glass by 0.6 to 1.2 V, depending on the layer, so only the mean of many is a prediction. A state's shares are as the DFT code divides it among the atoms, and another division would give other shares.", "zero_of_the_shifts": "The blank only adds HfO₂ to HfO₂, which should shift nothing, yet its vacuum step lies 0.21 ± 0.05 V from that of the stack with no layer, for an unknown cause. So the zero of these shifts is unsure by about that much, and those from the blank were mostly more negative than the measured ones. This layer's mean shift is negative from the blank and positive from the stack with no layer, so the calculation doesn't show which way it moves a threshold.", "threshold_shift_of_all_cells_V": {"mean": -0.082, "standard_error": 0.066, "cells": 118, "mean_from_the_stack_with_no_layer": 0.111}, "r2SCAN": {"vacuum_step_hafnia_less_silica_eV": -0.297, "slab_gap_eV": 3.233, "highest_filled_state_shares": {"Si": 0.0, "O": 0.96, "Hf": 0.04, "Sn": 0.0}, "lowest_empty_state_shares": {"Si": 0.04, "O": 0.58, "Hf": 0.07, "Sn": 0.31}, "threshold_shift_V": -0.202, "largest_force_left_eV_per_angstrom": 0.055, "dopants": {"Sn": {"effective_coordination_number": 5.03, "oxygen_bond_angstrom": 2.023, "share_of_its_oxygens_on_Si": 0.47, "share_of_its_oxygens_on_Hf": 0.74}}, "Si_O_Si_bridges": 40, "oxygens_on_one_Si": 16, "O_O_bonds": 0}, "structure_from_the_learned_potentials": {"cell_angstrom": [10.5, 10.5, 29.0], "elements": "Si O O Si Si Si Si O O Si Si O Si O O O O O O Si O O Si O O O O Si O Si O Si O O O O O O Si O O O Si O Si O Si Si O Si O Si Si O O Si O O O O O O O Si O Si O O O O O O O O O O Hf O O O O O O Hf Hf O Hf Hf Hf Hf O Hf O O Hf Hf Hf O O O O O O Hf Hf O O O O O O O Hf O O Hf O O O O O Hf O Hf O O O O O O O Hf O Hf O Hf Hf O O O Hf O Hf Hf Sn O Sn Sn O O O O O O O Sn", "tags": "111001111100101010001101100110101000101010111000011100101001101101110101111211211211111112111211211121221121112122111221211122121221121121112211111111111111", "positions_angstrom": [[10.11, 9.973, 13.869], [4.572, 4.818, 10.624], [3.21, 8.083, 11.476], [3.596, 3.694, 6.664], [5.059, 10.08, 8.483], [7.688, 5.417, 16.703], [4.443, 6.64, 14.589], [9.79, 10.311, 12.325], [1.126, 9.466, 14.079], [1.781, 7.377, 11.442], [6.963, 6.134, 8.251], [6.933, 4.547, 8.541], [9.882, 9.422, 10.966], [4.485, 0.013, 5.273], [6.081, 4.464, 12.716], [4.47, 0.942, 7.787], [9.931, 0.822, 14.767], [0.477, 1.61, 7.93], [4.698, 9.013, 7.336], [1.615, 8.083, 7.122], [4.365, 6.32, 13.012], [10.166, 5.799, 9.39], [4.222, 6.594, 6.616], [0.245, 4.32, 11.495], [7.874, 3.693, 10.871], [10.227, 4.294, 7.273], [6.672, 10.283, 8.65], [4.588, 8.945, 11.416], [3.356, 3.997, 12.783], [5.058, 1.201, 6.27], [8.572, 4.21, 13.427], [3.952, 9.093, 5.872], [9.983, 10.461, 9.749], [4.401, 7.62, 5.336], [2.312, 8.982, 5.913], [0.42, 6.954, 7.05], [4.622, 5.283, 15.423], [8.428, 6.353, 7.548], [4.341, 3.417, 9.756], [5.656, 6.439, 7.359], [0.667, 8.438, 10.949], [4.059, 3.789, 8.211], [3.409, 2.424, 12.253], [3.269, 2.515, 10.613], [7.189, 3.243, 9.458], [4.502, 2.638, 5.819], [7.608, 0.792, 7.751], [0.862, 3.185, 7.748], [8.03, 2.126, 8.622], [7.334, 7.485, 10.988], [1.175, 6.744, 12.867], [0.834, 4.956, 10.147], [9.959, 5.845, 7.789], [2.048, 3.235, 6.647], [5.98, 8.096, 11.605], [10.395, 0.1, 8.184], [8.53, 8.546, 10.918], [1.39, 3.783, 9.174], [3.802, 5.15, 6.015], [4.525, 9.669, 9.946], [2.362, 1.65, 13.182], [8.996, 0.065, 7.322], [1.394, 1.072, 16.805], [4.594, 4.908, 12.257], [0.916, 9.347, 7.923], [7.582, 4.616, 12.18], [5.743, 2.601, 9.775], [7.87, 6.192, 11.84], [6.688, 1.162, 6.435], [1.952, 6.079, 10.489], [2.917, 7.122, 7.531], [6.884, 7.068, 9.522], [3.919, 2.401, 19.622], [9.513, 2.518, 18.964], [1.335, 0.978, 19.366], [6.824, 0.306, 23.727], [1.199, 7.622, 14.828], [2.138, 3.605, 16.007], [8.754, 6.082, 22.087], [0.632, 8.03, 16.677], [6.683, 2.042, 14.804], [10.018, 4.042, 21.346], [6.263, 6.165, 20.825], [0.602, 4.746, 17.29], [4.59, 9.267, 16.154], [8.233, 1.202, 16.737], [3.048, 0.946, 18.182], [5.359, 6.761, 19.067], [0.286, 2.444, 20.447], [5.352, 5.882, 22.596], [3.428, 7.556, 20.008], [5.619, 2.331, 20.747], [0.135, 3.039, 14.019], [3.665, 9.474, 22.555], [10.018, 1.197, 17.698], [10.461, 5.983, 20.789], [7.691, 7.66, 21.381], [0.499, 6.219, 18.811], [9.167, 5.73, 17.377], [5.561, 7.721, 15.005], [6.736, 4.884, 23.57], [1.495, 3.758, 18.908], [0.456, 7.583, 21.851], [5.584, 9.925, 22.536], [7.046, 10.237, 18.932], [9.158, 7.57, 19.977], [7.498, 2.749, 21.637], [4.142, 5.065, 18.877], [4.423, 2.54, 17.056], [2.915, 9.565, 17.31], [2.076, 2.545, 21.472], [0.807, 8.72, 19.092], [2.828, 0.617, 21.299], [6.15, 7.953, 22.707], [3.954, 0.456, 15.252], [9.681, 7.771, 18.03], [6.542, 8.454, 19.714], [6.47, 0.338, 20.919], [4.71, 4.169, 21.573], [6.6, 1.842, 18.932], [3.598, 6.614, 23.099], [3.003, 4.123, 20.395], [4.574, 9.876, 12.691], [1.516, 1.963, 14.982], [8.633, 9.34, 21.998], [9.977, 0.874, 21.442], [3.171, 7.604, 15.009], [8.989, 2.469, 23.676], [2.285, 5.946, 17.095], [1.925, 5.708, 21.064], [4.545, 1.36, 22.123], [3.726, 4.465, 16.93], [10.118, 3.023, 16.483], [8.266, 0.998, 22.557], [4.444, 7.675, 17.548], [10.305, 9.406, 20.744], [8.391, 4.125, 22.772], [9.11, 10.152, 18.948], [3.705, 10.377, 19.72], [7.989, 8.535, 17.18], [2.548, 7.741, 21.854], [1.543, 9.672, 21.603], [8.761, 2.614, 15.034], [2.387, 7.778, 18.193], [0.09, 4.892, 13.334], [4.949, 2.01, 12.503], [5.4, 0.722, 13.879], [7.545, 8.233, 15.26], [7.72, 6.254, 15.313], [7.518, 3.816, 16.376], [5.646, 10.47, 17.451], [0.331, 5.727, 15.1], [6.496, 9.915, 14.99], [9.274, 8.629, 14.34], [6.586, 5.845, 17.796], [6.35, 2.004, 16.896]]}, "structure_after_r2SCAN": {"cell_angstrom": [10.5, 10.5, 29.0], "elements": "Si O O Si Si Si Si O O Si Si O Si O O O O O O Si O O Si O O O O Si O Si O Si O O O O O O Si O O O Si O Si O Si Si O Si O Si Si O O Si O O O O O O O Si O Si O O O O O O O O O O Hf O O O O O O Hf Hf O Hf Hf Hf Hf O Hf O O Hf Hf Hf O O O O O O Hf Hf O O O O O O O Hf O O Hf O O O O O Hf O Hf O O O O O O O Hf O Hf O Hf Hf O O O Hf O Hf Hf Sn O Sn Sn O O O O O O O Sn", "tags": "111001111100101010001101100110101000101010111000011100101001101101110101111211211211111112111211211121221121112122111221211122121221121121112211111111111111", "positions_angstrom": [[10.318, 9.954, 13.856], [4.616, 4.837, 10.615], [3.225, 8.121, 11.488], [3.596, 3.694, 6.664], [5.059, 10.08, 8.483], [7.933, 5.388, 16.683], [4.614, 6.631, 14.573], [9.896, 10.293, 12.336], [1.338, 9.453, 14.018], [1.814, 7.391, 11.414], [6.963, 6.134, 8.251], [6.933, 4.547, 8.541], [9.91, 9.423, 10.966], [4.485, 0.013, 5.273], [6.167, 4.483, 12.701], [4.47, 0.942, 7.787], [10.138, 0.794, 14.76], [0.477, 1.61, 7.93], [4.698, 9.013, 7.336], [1.615, 8.083, 7.122], [4.458, 6.346, 12.994], [10.178, 5.799, 9.388], [4.222, 6.594, 6.616], [0.32, 4.344, 11.495], [7.928, 3.727, 10.847], [10.227, 4.294, 7.273], [6.672, 10.283, 8.65], [4.608, 8.97, 11.415], [3.458, 4.011, 12.8], [5.058, 1.201, 6.27], [8.683, 4.236, 13.39], [3.952, 9.093, 5.872], [9.992, 10.465, 9.749], [4.401, 7.62, 5.336], [2.312, 8.982, 5.913], [0.42, 6.954, 7.05], [4.802, 5.257, 15.374], [8.428, 6.353, 7.548], [4.369, 3.432, 9.761], [5.656, 6.439, 7.359], [0.668, 8.411, 10.908], [4.059, 3.789, 8.211], [3.526, 2.433, 12.291], [3.331, 2.529, 10.655], [7.209, 3.254, 9.46], [4.502, 2.638, 5.819], [7.608, 0.792, 7.751], [0.862, 3.185, 7.748], [8.03, 2.126, 8.622], [7.355, 7.51, 10.987], [1.253, 6.757, 12.85], [0.867, 4.976, 10.134], [9.959, 5.845, 7.789], [2.048, 3.235, 6.647], [5.987, 8.105, 11.575], [10.395, 0.1, 8.184], [8.525, 8.602, 10.942], [1.39, 3.783, 9.174], [3.802, 5.15, 6.015], [4.518, 9.687, 9.942], [2.503, 1.664, 13.245], [8.996, 0.065, 7.322], [1.625, 1.017, 16.801], [4.678, 4.928, 12.249], [0.916, 9.347, 7.923], [7.667, 4.649, 12.169], [5.768, 2.609, 9.784], [7.919, 6.236, 11.842], [6.688, 1.162, 6.435], [1.988, 6.107, 10.442], [2.917, 7.122, 7.531], [6.922, 7.07, 9.521], [4.174, 2.332, 19.62], [9.779, 2.486, 18.961], [1.58, 0.924, 19.354], [7.095, 0.249, 23.718], [1.376, 7.621, 14.812], [2.373, 3.587, 16.033], [9.025, 6.026, 22.078], [0.883, 7.987, 16.68], [6.886, 1.988, 14.801], [10.289, 3.985, 21.337], [6.518, 6.113, 20.809], [0.854, 4.697, 17.289], [4.807, 9.222, 16.143], [8.474, 1.184, 16.728], [3.282, 0.905, 18.175], [5.613, 6.724, 19.064], [0.553, 2.39, 20.454], [5.622, 5.826, 22.588], [3.702, 7.5, 20.0], [5.884, 2.28, 20.745], [0.263, 3.053, 14.0], [3.935, 9.417, 22.546], [10.264, 1.151, 17.712], [10.73, 5.929, 20.785], [7.961, 7.604, 21.372], [0.742, 6.174, 18.8], [9.408, 5.689, 17.358], [5.768, 7.673, 14.991], [7.007, 4.827, 23.562], [1.761, 3.709, 18.899], [0.727, 7.526, 21.842], [5.855, 9.868, 22.528], [7.3, 10.175, 18.914], [9.421, 7.511, 19.969], [7.769, 2.692, 21.628], [4.408, 5.014, 18.876], [4.682, 2.516, 17.052], [3.157, 9.523, 17.314], [2.347, 2.489, 21.463], [1.062, 8.664, 19.093], [3.099, 0.56, 21.29], [6.42, 7.896, 22.698], [4.178, 0.425, 15.285], [9.923, 7.729, 18.024], [6.808, 8.4, 19.694], [6.74, 0.281, 20.91], [4.981, 4.112, 21.564], [6.852, 1.784, 18.921], [3.868, 6.557, 23.09], [3.274, 4.07, 20.388], [4.638, 9.913, 12.683], [1.652, 1.994, 15.03], [8.904, 9.283, 21.989], [10.248, 0.817, 21.433], [3.353, 7.596, 15.025], [9.26, 2.413, 23.667], [2.536, 5.897, 17.11], [2.196, 5.652, 21.055], [4.815, 1.303, 22.114], [3.981, 4.443, 16.923], [10.395, 2.943, 16.444], [8.537, 0.941, 22.548], [4.688, 7.623, 17.536], [10.578, 9.35, 20.75], [8.661, 4.068, 22.763], [9.358, 10.091, 18.931], [3.957, 10.317, 19.699], [8.227, 8.5, 17.149], [2.818, 7.684, 21.846], [1.814, 9.616, 21.594], [8.949, 2.573, 15.032], [2.634, 7.731, 18.188], [0.186, 4.902, 13.334], [5.072, 2.032, 12.536], [5.558, 0.703, 13.868], [7.759, 8.196, 15.234], [7.962, 6.225, 15.291], [7.768, 3.781, 16.367], [5.916, 10.406, 17.414], [0.558, 5.703, 15.095], [6.732, 9.862, 14.87], [9.526, 8.594, 14.371], [6.818, 5.806, 17.764], [6.59, 1.949, 16.898]]}, "run_times": ["melt and quench of 2 cells with the learned potential PET-MAD, 64 runs (156 atoms): 2,024 to 5,084 s each on 4 vCPUs (AMD EPYC, Intel Xeon).", "r²SCAN relaxation, 128 runs (156 atoms): 91 to 918 s each on 16 vCPUs (AMD EPYC, Intel Xeon).", "HSE06 single point, 4 runs (156 atoms): 401 to 711 s each on 16 vCPUs (AMD EPYC, Intel Xeon)."]}